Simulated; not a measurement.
{"formula": "Ti5CoGa4", "space_group": "P4/mmm", "property": "plasma frequency and Fermi velocity", "method": {"name": "r²SCAN", "program": "The DFT code and BoltzTraP2 26.3.1", "known_error": "In our tests on 28 metals, its plasma frequencies missed the measured ones by 13% in the median and were mostly too high, most of all in the magnets Fe and FeSn, at 1.7 and 2.6 times the measured."}, "notes": ["BoltzTraP2 interpolated the bands from 1352 irreducible k-points. The sums over the Fermi surface are at 300 K, without spin–orbit coupling. The plasma frequency is Drude's, unscreened. All electrons are taken to have one mean free path λ, which isn't calculated. Correlations that make electrons heavier are left out.", "These are the figures of the magnetic order that is given, and can change much with that order.", "The remaining notes are on the crystal's structure and ground state.", "r²SCAN puts the magnetic metals Cr, Fe and Co too low in energy beside many of their compounds, so one that has been made can seem unstable, most of all where that element is among its competing phases.", "r²SCAN can give a metal moments that are too large, or that the real one lacks, and can choose the wrong order."], "caution": "The crystal's structure or ground state is in some doubt; see the notes after the results.", "values": {"plasma_frequency_eV": 3.41, "rms_fermi_velocity_1e5_m_per_s": 3.27, "resistivity_times_mean_free_path_1e-16_ohm_m2": 14.8, "lowest_plasma_frequency_eV": 1.64, "highest_plasma_frequency_eV": 4.01, "resistivity_times_mean_free_path_along_best_axis_1e-16_ohm_m2": 10.8, "resistivity_times_mean_free_path_along_worst_axis_1e-16_ohm_m2": 55.9}, "structure": {"cell": {"a": 2.819, "c": 18.915}, "sites": [["Ti", "1a", 0, 0, 0], ["Ti", "2g", 0, 0, 0.2077], ["Ti", "2g", 0, 0, 0.415], ["Co", "1d", 0.5, 0.5, 0.5], ["Ga", "2h", 0.5, 0.5, 0.1038], ["Ga", "2h", 0.5, 0.5, 0.3105]], "relaxed_in": "r²SCAN", "starting_structure": "a calculated one from the Alexandria database"}, "ground_state": {"method": "r²SCAN", "program": "dft", "energy_above_hull_meV_per_atom": 49, "magnetic_order": "antiferromagnetic", "kind_of_order_is_decided_in_this_method": false}, "notes_on_the_results": {"notes": ["The plasma frequency is 4.01 eV in the ab plane and 1.64 along c, with a root mean square of 3.41. On their own k-mesh, these sums have 0.63 states per eV and atom at the Fermi level.", "The resistivity times λ is 10.8 × 10⁻¹⁶ Ω m² in the ab plane and 55.9 along c, with a harmonic mean of 14.8.", "The remaining notes are on the crystal's structure and ground state.", "The magnetic order is undecided, since the lowest states are too close to rank with confidence."]}, "run_times": {"this_property": ["r²SCAN single point with band energies, 12 runs (20 atoms, 648 k-points, spin-polarised): from 59 s (bands at 45 k-points) to 2.6 min (bands at 320 k-points) on 16 vCPUs (AMD EPYC), summing to 25 min.", "BoltzTraP2, band interpolation and Boltzmann transport, 5 runs (20 atoms, 34 bands): from 5 s (45 irreducible k-points) to 21 s (1,352 irreducible k-points) on 4 vCPUs (Intel Xeon), summing to 51 s.", "Together these used 6.7 vCPU-hours."]}}